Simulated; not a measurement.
{"formula": "Cs4TlSbCl12", "space_group": "I4_1/amd", "property": "band gap", "method": {"name": "HSE06, without phonons or spin–orbit coupling, but for the values that name the coupling", "program": "dft", "known_error": "In our tests on 31 oxides and halides of Zn, Cd, Ga, In, Ge, Sn or Sb, HSE06's gap was nearly always narrower than the measured one, by 0.55 eV on average."}, "notes": ["Whether the gap is direct is left open, since the calculated cell is nearly 8 copies of a smaller one, whose bands it folds together.", "The change that spin–orbit coupling makes to the gap is from HSE06 made self-consistent with it."], "caution": "The crystal's structure or ground state is in some doubt; see the notes after the results.", "structure": {"origin_choice": 2, "cell": {"a": 10.295, "c": 20.681}, "sites": [["Cs", "16f", 0.2282, 0, 0], ["Tl", "4a", 0, 0.75, 0.125], ["Sb", "4b", 0, 0.25, 0.375], ["Cl", "8e", 0, 0.25, 0.2591], ["Cl", "8e", 0, 0.25, 0.7494], ["Cl", "16h", 0, -0.0036, 0.871], ["Cl", "16h", 0, 0.0173, 0.3762]], "relaxed_in": "r²SCAN+rVV10", "starting_structure": "a calculated one from the Materials Project"}, "values": {"band_gap_eV": 1.93, "gap_type": null, "least_direct_gap_eV": null, "band_gap_with_spin_orbit_eV": 1.92}, "ground_state": {"method": "r²SCAN+rVV10", "program": "dft", "energy_above_hull_meV_per_atom": 0, "band_gap_eV": 1.2, "band_gap_with_spin_orbit_eV": 1.2, "magnetic_order": "none"}, "notes_on_the_results": {"notes": ["The remaining notes are on the crystal's structure and ground state.", "Learned potentials relaxed some other structures of this formula and put them higher, and DFT didn't calculate them, so one may still be lower."]}, "run_times": {"this_property": ["HSE06 single point with band energies, 2 runs (36 atoms, 9 k-points): 36 s (bands at 1 k-point) and 52 s (bands at 4 k-points) on 32 vCPUs (AMD EPYC).", "HSE06+SOC single point with band energies (36 atoms, 9 k-points, bands at 1 k-point): 3.4 min on 32 vCPUs (AMD EPYC).", "Together these used 2.6 vCPU-hours."]}}